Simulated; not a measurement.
{"property": "core-level binding energies and their shifts (XPS)", "surface": "amorphous HfO₂ with 6.7 OH per nm²", "species": "SiH2 (silylene), adsorbed whole. Its Si is bonded to 2 Hf and 2 O of the surface; 1 of its H is bonded to 1 Hf of the surface. Within the slab 1 Hf–O bond opened.", "structure_from": "r²SCAN+rVV10 in our DFT code relaxed it, after a search with a learned potential. It's the lowest structure found in which the adsorbate stays whole, but the search also met a lower product of a reaction. In that functional it lies at -0.96 eV from the clean slab and the free adsorbate.", "series": ["Core levels after adsorption of SiHx on amorphous HfO₂ with 6.7 OH per nm², changing the number of H", "Core levels after adsorption of SiH2 on hydroxylated amorphous oxides, changing the oxide"], "slab": "The slab was cut from a glass that the learned potential PET-MAD-S 1.6 quenched from the melt, and that r²SCAN+rVV10 relaxed to zero stress. Its lower part is held, and carries three split water molecules. That potential placed the water, and annealed the slab, and r²SCAN+rVV10 then chose among several forms. Here its cell has 63 O, 28 Hf, 16 H and Si in all, on 1.19 nm², which makes 0.84 of the added species per nm². This is one patch of 1.2 nm² of one glass, whose sites differ from each other and from other patches'.", "definition": "A binding energy is the energy that takes one electron out of that atom's core shell, with the other electrons relaxed and the nuclei held, as in the main line of an X-ray photoelectron spectrum (XPS). It counts from the clean face's vacuum level, with the substrate's own lines held where they are on the clean face, as spectra are aligned in practice. A measured spectrum counts from the sample's Fermi level, and so lies several eV lower, so it's the distances between the lines here, the substrate's included, that compare with one. A shift is this line less the other, so that a positive one is a higher binding energy. Its initial-state part is the change in the depth of the shell's Kohn–Sham level without a hole, and its final-state part is the rest, which is negative where the hole is better screened. Satellites, multiplets and vibrations are left out.", "method": "Plane-wave PAW DFT in VASP 6.6.1, in r²SCAN, HSE06 and PBEsol, all on that one structure, with a cutoff of 450 eV, real-space projectors, Gaussian smearing of 0.05 eV, the Γ point, and the Coulomb kernel cut off across the vacuum. The PAW files are O, Hf_sv_GW, H and Si_GW. Each energy is the difference of two self-consistent total energies, with and without the hole (ΔSCF). The hole is spherical and has no spin, and the rest of the core is frozen. The runs have no spin. The electron leaves the slab. Our own classical correction turns the thin slab, with a hole in every cell, into a thick solid with one hole. It treats the hole as a charge in a layered dielectric (after Komsa and Pasquarello, Phys. Rev. Lett. 110, 095505, 2013), whose permittivity is the slab's own answer to a field in r²SCAN. With a hole the bands' fillings are held, with few or no empty bands, so VASP's warnings of too few bands and of their order are expected. The energy is minimised until a step gains under 3 meV, or for at most 16 steps (twice, if those still gain over 30), in PBEsol from the ground state's orbitals, and then in each other functional from the last one's. That aims at the state which grows out of the ground state, though where the hole pulls an empty level down, electrons can drift into it. Charges are Bader's, from critic2, and count the hole's own. They're only a rough guide to a shift, since a hole makes its atom's basin swell, and the border between two atoms of one element moves easily. So a species' gain of Bader electrons overstates what the hole draws from the slab, most of all where its atom is bonded to the surface. A bond here is a distance within about 0.4 Å of the sum of two covalent radii.", "scale": "The calculation gives only differences, so each functional is made to match one measured line of each element, which no shift depends on: Si 2p3/2 at 107.1 eV in SiH4 gas (our estimate from the 107.3 eV that Ozaki et al., 2016 give for Si 2p, which we take for the doublet's centre); Hf 4f7/2 at 14.2 eV from the Fermi level in hafnium (as given by the X-Ray Data Booklet), with HSE06 made to match r²SCAN on HfCl4 gas instead; O 1s at 539.9 eV in H2O gas (as given by Ozaki et al., 2016). ", "known_errors": "Our lab check was on OH, water and small molecules on oxides, half of them on TiO₂. r²SCAN missed 14 measured shifts between two lines of one element in one sample by 0.30 eV on average, or 11% of their mean size (HSE06 by 0.31 eV and PBEsol by 0.29 eV), and by 1.1 at most, and had the right sign in 14 of the 14 of 0.2 eV or more. It missed 4 distances between lines of unlike elements by 0.34 eV on average, or 0.16% (HSE06 by 0.26 eV and PBEsol by 0.53 eV), and by 0.5 at most. That met our own marks. It had no case like this one, with such a species on this sort of substrate, so these values' errors may be larger. A transition metal's own line in a compound is less sure: r²SCAN missed 6 measured shifts of Ti, Cr, Fe and Co between gases by 0.45 eV on average, or 18% (HSE06 by 0.30 eV). The scale of Hf is set in a metallic crystal, and carries over to other materials less well. On such scales r²SCAN's binding energies of gases were off from measurements by -0.1 to +0.1 eV for Sn, -1.2 to -0.3 eV for Ti, -1.1 to -0.3 eV for Cr, +0.3 to +0.4 eV for Fe and +0.2 to +0.9 eV for Co (at most 0.3%), and no other element was tested. A distance between such a line and another element's has that error too, and shifts between like compounds should be surer. On the molecules by which we chose the PAW files, r²SCAN's shifts differed on average from those of all-electron PySCF, whose whole core relaxes, by 0.18 eV for Si (7%; 6 molecules; 0.11 eV in the final-state part alone), 0.04 eV for Hf (2%; 3 molecules; 0.25 eV in the final-state part alone) and 0.03 eV for O (2%; 8 molecules; 0.05 eV in the final-state part alone). In tests on a few insulators and semiconductors, a line moved by 0.03 eV on average and 0.16 at most with the holes twice as far apart, at the same coverage (21 holes, in PBEsol); by 0.03 eV on average and 0.10 at most with a thicker slab (9 holes, in PBEsol); by 0.01 eV on average and 0.08 at most with a finer k-mesh (15 holes, in PBEsol); by 0.03 eV on average and 0.13 at most with a cutoff of 600 eV and exact projectors (9 holes, in r²SCAN). Between our thin slabs of one compound, the distance of the substrate's own lines from each other varies by up to about 0.4 eV (0.7 in SrTiO₃). No shift of a surface species from a free molecule was checked against measurements, and such a one also has the error of the face's vacuum level. The lines are for this coverage, and include the field of the species in the other cells. In three PBEsol tests outside metals, a quarter of the coverage moved a line by 0.14 to 0.37 eV, or 14 to 27% of the species' change to the vacuum level. A line also depends on its structure: bonds 0.02 Å shorter moved one molecule's Hf 4f by 0.22 eV.", "substrate": {"about": "Its own lines are of a hole on one atom near the clean slab's middle, which is only 6 Å under its outermost atoms, moved by their initial-state shifts to the mean of that element's atoms there.", "binding_energy_eV": {"Hf 4f7/2": {"r²SCAN": 20.53, "HSE06": 20.5, "PBEsol": 20.19}, "O 1s": {"r²SCAN": 534.35, "HSE06": 534.35, "PBEsol": 534.51}}, "standard_deviation_of_those_atoms'_levels_in_r²SCAN_eV": {"Hf": 0.2, "O": 0.3}, "electronic_permittivity_in_the_slab's_middle_in_r²SCAN": 4.4, "change_of_the_vacuum_level_from_the_clean_face's_in_r²SCAN_eV": 0.11}, "lines": [{"line": "Si 2p3/2", "atom": "Si1", "which_is": "Si in SiH2, bonded to 2 H, and to 2 O and 2 Hf of the surface", "atoms_like_it_with_itself": 1, "bond_lengths_ang": {"H": [1.48, 1.66], "surface O": [1.75, 1.86], "surface Hf": [2.61, 2.67]}, "height_over_the_clean_face's_outermost_heavy_atom_ang": -1.0, "binding_energy_eV": {"r²SCAN": 105.09, "HSE06": 105.18, "PBEsol": 105.04}, "shifts": [{"from": "free SiH2's Si bonded to 2 H", "eV": {"r²SCAN": -3.19, "HSE06": -3.12, "PBEsol": -3.38}, "initial-state_part_in_r²SCAN_eV": -0.6, "final-state_part_in_r²SCAN_eV": -2.59}], "in_r²SCAN": {"bader_charge_without_and_with_the_hole_e": [1.97, 1.51], "species'_gain_of_bader_electrons_with_the_hole": 0.78, "correction_for_the_hole's_images_already_included_eV": 2.61}}, {"line": "Hf 4f7/2", "atom": "Hf2", "which_is": "surface Hf bonded to 6 O and H, and to Si of the species", "atoms_like_it_with_itself": 1, "bond_lengths_ang": {"O": [2.06, 2.1, 2.22, 2.25, 2.26, 2.26], "H": [2.21], "species Si": [2.67]}, "height_over_the_clean_face's_outermost_heavy_atom_ang": -1.6, "binding_energy_eV": {"r²SCAN": 20.07, "HSE06": 20.01, "PBEsol": 19.78}, "shifts": [{"from": "the substrate's own line", "eV": {"r²SCAN": -0.46, "HSE06": -0.49, "PBEsol": -0.41}, "initial-state_part_in_r²SCAN_eV": -0.28, "final-state_part_in_r²SCAN_eV": -0.18}], "in_r²SCAN": {"bader_charge_without_and_with_the_hole_e": [2.46, 2.41], "correction_for_the_hole's_images_already_included_eV": 2.56}}, {"line": "O 1s", "atom": "O3", "which_is": "surface O bonded to 3 Hf, and to Si of the species", "atoms_like_it_with_itself": 1, "bond_lengths_ang": {"Hf": [2.07, 2.27, 2.32], "species Si": [1.86]}, "height_over_the_clean_face's_outermost_heavy_atom_ang": -2.5, "binding_energy_eV": {"r²SCAN": 535.16, "HSE06": 535.14, "PBEsol": 535.27}, "shifts": [{"from": "the substrate's own line", "eV": {"r²SCAN": 0.81, "HSE06": 0.79, "PBEsol": 0.76}, "initial-state_part_in_r²SCAN_eV": 0.72, "final-state_part_in_r²SCAN_eV": 0.09}], "in_r²SCAN": {"bader_charge_without_and_with_the_hole_e": [-1.45, -0.88], "correction_for_the_hole's_images_already_included_eV": 2.46}}, {"line": "Hf 4f7/2", "atom": "Hf4", "which_is": "surface Hf bonded to 7 O, and to Si of the species", "atoms_like_it_with_itself": 1, "bond_lengths_ang": {"O": "2.04 to 2.37", "species Si": [2.61]}, "height_over_the_clean_face's_outermost_heavy_atom_ang": -3.3, "binding_energy_eV": {"r²SCAN": 19.96, "HSE06": 19.91, "PBEsol": 19.68}, "shifts": [{"from": "the substrate's own line", "eV": {"r²SCAN": -0.57, "HSE06": -0.59, "PBEsol": -0.51}, "initial-state_part_in_r²SCAN_eV": -0.26, "final-state_part_in_r²SCAN_eV": -0.31}], "in_r²SCAN": {"bader_charge_without_and_with_the_hole_e": [2.44, 2.38], "correction_for_the_hole's_images_already_included_eV": 2.46}}, {"line": "O 1s", "atom": "O5", "which_is": "surface O bonded to H and Hf, and to Si of the species", "atoms_like_it_with_itself": 1, "bond_lengths_ang": {"H": [0.96], "Hf": [2.37], "species Si": [1.75]}, "height_over_the_clean_face's_outermost_heavy_atom_ang": -1.3, "binding_energy_eV": {"r²SCAN": 537.05, "HSE06": 537.01, "PBEsol": 537.03}, "shifts": [{"from": "the substrate's own line", "eV": {"r²SCAN": 2.7, "HSE06": 2.66, "PBEsol": 2.51}, "initial-state_part_in_r²SCAN_eV": 1.49, "final-state_part_in_r²SCAN_eV": 1.21}], "in_r²SCAN": {"bader_charge_without_and_with_the_hole_e": [-1.42, -0.9], "correction_for_the_hole's_images_already_included_eV": 2.61}}], "agreement_of_the_functionals": {"shifts_whose_sign_they_agree_on": 5, "shifts_whose_sign_they_disagree_on": 0, "their_mean_span": "0.13 eV, or 8% of the shifts' mean size"}, "clean_face's_top_atoms'_binding_energies_in_r²SCAN_eV": ["O bonded to H and 2 Hf, 2.6 Å deep: 535.39", "O bonded to H and 2 Hf, 1.3 Å deep: 536.52", "Hf bonded to 6 O, 3.3 Å deep: 20.79", "O bonded to H and Hf, 1.5 Å deep: 535.20", "Hf bonded to 7 O, 3.3 Å deep: 20.74", "O bonded to 3 Hf, 3.4 Å deep: 534.43", "O bonded to 4 Hf, 3.5 Å deep: 533.94", "O bonded to 4 Hf, 3.2 Å deep: 534.44"], "structure": {"about": "In Å, with z along the outward normal. The atoms with lines are numbered, and the rest of the species and the slab's nearest atoms follow.", "cell_ang": [[11.045, 0.0, 0.0], [-0.301, 10.819, 0.0], [0.0, 0.0, 24.0]], "atoms": ["Si1 0.00 0.00 0.00", "Hf2 2.59 0.18 -0.63", "O3 -0.85 0.68 -1.51", "Hf4 0.34 -1.14 -2.33", "O5 -0.81 -1.52 -0.29", "H -0.81 0.76 0.97", "H 1.25 -0.28 1.06", "H -0.51 -2.31 0.17", "O 2.29 -1.62 -1.96", "O 3.62 1.13 0.88", "Hf -2.39 0.70 -2.90", "O 0.52 -0.61 -4.35", "O 4.24 0.94 -1.67", "O 0.05 -3.25 -2.48", "O -1.64 -1.25 -3.25", "O 3.47 -1.68 0.21", "O 1.30 1.99 -0.33", "O 1.63 0.76 -2.59", "Hf 0.44 2.40 -2.22", "H 4.14 0.50 -2.58", "H 3.31 1.15 1.79", "O -1.13 2.40 -3.58", "H 4.04 -1.51 0.96", "H 1.53 2.54 0.43", "O -3.15 2.41 -1.91", "H 4.59 2.67 0.08", "Hf 2.44 -0.37 -4.77", "Hf -1.82 -3.35 -3.52", "O -0.61 -2.94 -5.18", "Hf 3.42 -3.16 -1.33", "O -0.54 4.20 -1.67"]}, "run_times": ["the ground state of a slab in VASP, in PBEsol and then r²SCAN and then HSE06, with its answer to a field (108 atoms): 2,395 s on 16 vCPUs (Intel Xeon).", "a core hole of a slab in VASP, in PBEsol and then r²SCAN and then HSE06, 5 runs (108 atoms): 1,235 to 2,063 s each on 16 vCPUs (AMD EPYC)."]}